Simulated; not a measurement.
{"formula": "GeO2", "space_group": "P3_121", "property": "a dopant's or impurity's charge states, levels and formation energy", "of": {"defect": "V on Ge's site"}, "series": ["Guests on Ge's site in GeO2 (P3_121)", "V on Ge's site in different crystals"], "results": {"r²SCAN": {"method": {"name": "r²SCAN supercell at one k-point, searched from several starting structures in PBEsol, corrected for its size, and set against HSE06's band edges, with the energies of the states that are stable or nearly so from a larger supercell of 162 atoms", "program": "VASP 6.6.1 for the supercells and the alignment of the band edges, and our DFT code for the host's permittivities, gap in HSE06 and competing phases, with our own scripts for the search, the relaxations and the size correction", "known_error": "As it's run here, against 45 measured levels of 3d metals on a site (19 in Si or Ge), this method was 0.21 eV off on average, or 17% of the gap (101% at worst), and mostly too high, where guessing mid-gap is 24% off. Any that it didn't find in the gap (8) count as at its edge. That missed our pass mark, since it often mistook the change from one guest to another. As it's run here, 30 levels of 3d metals were 0.19 eV from measured ones on average, or 22% of their mean depth, and mostly too high. Any that it didn't find in the gap (1) count as at its edge. The tests of the method as it's run here weren't blind: the calculation, and our rules for which values count, were refined after results on those cases had been seen, though nothing was fitted to them. With earlier builds and no larger supercell, a blind test passed our mark on 28 levels of Ti to Cu, nearly all in tetrahedral semiconductors, whose depths were 0.18 eV from measured ones on average (21% of the mean depth), though both in gaps of over 3.5 eV were 0.8 eV too high. Formation energies were checked only for 8 interstitial 3d metals in Si, and were 0.43 eV (16%) from measured ones on average, and mostly too low.", "formation_energies": "They are VASP's, all lowered by 0.10 eV, which is our DFT code's difference from it on single points at a charge of +1, each with its own elements. That is because VASP's PAW files here are lighter."}, "values": {"host_band_gap_in_HSE06_eV": 5.49, "stable_charges": [1, 0, -1], "transition_levels": [{"charges": "+1/0", "above_valence_band_eV": 3.67, "below_conduction_band_eV": 1.82}, {"charges": "0/-1", "above_valence_band_eV": 5.14, "below_conduction_band_eV": 0.35}], "formation_energy_with_fermi_level_at_valence_band_top_eV": {"+1": -2.67, "0": 1.0, "-1": 6.14}, "formation_energy_with_fermi_level_in_mid_gap_eV": 0.08, "growth_for_these_energies": {"favours_the_defect": "most", "chemical_potentials_from_elements_at_0_K_eV": {"V": -2.97, "Ge": 0.0}, "in_equilibrium_with": ["solid Ge₂VO₆ from our own calculations"]}, "unpaired_electrons": {"+1": 0, "0": 1, "-1": 2}, "capture_of_a_carrier": {"charge_before": 0, "captures": "hole", "zero_phonon_line_eV": 3.67, "relaxation_energy_eV": 1.0, "mean_phonon_energy_meV": 93, "huang_rhys_factor": 10.8, "classical_barrier_to_nonradiative_capture_eV": 1.78, "emission_peak_if_radiative_eV": 2.67, "emission_width_at_300_K_eV": 0.74}}, "bader_charges": {"method": "Bader's partition of r²SCAN's density in our DFT code, on VASP's structures and spins, in units of e. They are usually much smaller than formal charges.", "by_the_cell's_charge": {"+1": {"guest": 2.34, "atom_that_it_replaces": 2.53, "nearest_neighbours": [{"element": "O", "count": 4, "mean_charge": -1.07, "in_the_perfect_crystal": -1.27}]}, "0": {"guest": 2.17, "atom_that_it_replaces": 2.53, "nearest_neighbours": [{"element": "O", "count": 4, "mean_charge": -1.16, "in_the_perfect_crystal": -1.27}]}, "−1": {"guest": 1.93, "atom_that_it_replaces": 2.53, "nearest_neighbours": [{"element": "O", "count": 4, "mean_charge": -1.24, "in_the_perfect_crystal": -1.27}]}}}, "second_code": {"method": "Our DFT code repeated the stable states in r²SCAN as single points on VASP's structures and spins, with its own PAW files and its own energies of the elements. It then searched each for a lower electronic state, with the spin free and the atoms held. The structures, the band edges, any change in a larger supercell and any hydrogen-like estimate are taken from the first calculation, so those aren't checked.", "levels_above_valence_band": {"(+1/0)": {"VASP_eV": 3.67, "dft_eV": 3.72, "difference_as_percent_of_the_gap": 0.9}, "(0/−1)": {"VASP_eV": 5.14, "dft_eV": 5.18, "difference_as_percent_of_the_gap": 0.7}}, "formation_energy_from_the_elements_in_mid_gap": {"VASP_eV": -2.79, "dft_eV": -2.9, "difference_as_percent": -3.7}, "search_by_charge": {"+1": "It found no state more than 0.05 eV lower.", "0": "It found no state more than 0.05 eV lower.", "−1": "It found no state more than 0.05 eV lower."}}, "g0w0": {"method": "Our DFT code ran G₀W₀ from r²SCAN, without spin–orbit coupling, on the host's own cell, with a k-mesh of 3×3×3, and on the defect's closed shells, with the supercell's 72 sites and one k-point. A closed shell's quasiparticle gives the level with the atoms held, and our own code corrects that for the cell's size, taking its charge as a point. VASP's energy of the relaxation that follows is added where an electron leaves, and subtracted where one arrives. A level that takes several electrons at once is the mean of its steps. These levels weren't converged in the cell's size or checked against measurements, and a d or f level can depend strongly on the functional from which G₀W₀ starts.", "host's_gap_eV": 6.73, "levels": {"(+1/0)": {"r²SCAN's_level_as_percent_of_HSE06's_gap": 67, "G₀W₀'s_level_above_its_valence_band_eV": 4.05, "as_percent_of_its_gap": 60, "steps": [{"from_charge": 1, "to_charge": 0, "G₀W₀'s_level_with_the_atoms_held_eV": 5.06, "r²SCAN's_relaxation_energy_eV": 0.99, "change_in_a_larger_supercell_eV": -0.01}]}}}}, "HSE06": {"method": {"name": "HSE06 supercell at one k-point, with the atoms relaxed from where r²SCAN left them after a search in PBEsol, and corrected for its size, with r²SCAN's changes of energy in a larger supercell of 162 atoms", "program": "Our DFT code, after the semilocal runs in VASP 6.6.1, with our own scripts for the search, the relaxations and the size correction", "known_error": "As it's run here, against 45 measured levels of 3d metals on a site (19 in Si or Ge), this method was 0.18 eV off on average, or 16% of the gap (101% at worst), where guessing mid-gap is 24% off. Any that it didn't find in the gap (7) count as at its edge. That missed our pass mark, since it often mistook the change from one guest to another. As it's run here, 30 levels of 3d metals were 0.18 eV from measured ones on average, or 21% of their mean depth. Any that it didn't find in the gap (5) count as at its edge. The tests of the method as it's run here weren't blind: the calculation, and our rules for which values count, were refined after results on those cases had been seen, though nothing was fitted to them."}, "values": {"host_band_gap_eV": 5.59, "stable_charges": [1, 0, -1], "transition_levels": [{"charges": "+1/0", "above_valence_band_eV": 3.3, "below_conduction_band_eV": 2.29}, {"charges": "0/-1", "above_valence_band_eV": 4.86, "below_conduction_band_eV": 0.72}], "capture_of_a_carrier": {"charge_before": 0, "captures": "hole", "zero_phonon_line_eV": 3.3, "relaxation_energy_eV": 1.16, "mean_phonon_energy_meV": 98, "huang_rhys_factor": 11.9, "classical_barrier_to_nonradiative_capture_eV": 0.99, "emission_peak_if_radiative_eV": 2.14, "emission_width_at_300_K_eV": 0.81}}}, "DD-RSH-CAM": {"method": {"name": "DD-RSH-CAM supercell at one k-point, with the atoms relaxed from where r²SCAN left them after a search in PBEsol, and corrected for its size, with r²SCAN's changes of energy in a larger supercell of 162 atoms", "program": "Our DFT code, after the semilocal runs in VASP 6.6.1, with our own scripts for the search, the relaxations and the size correction", "known_error": "As it's run here, against 42 measured levels of 3d metals on a site (19 in Si or Ge), this method was 0.23 eV off on average, or 19% of the gap (89% at worst), where guessing mid-gap is 24% off. Any that it didn't find in the gap (7) count as at its edge. That missed our pass mark, since it often mistook the change from one guest to another. It gave no value for 3 more. As it's run here, 27 levels of 3d metals were 0.44 eV from measured ones on average, or 51% of their mean depth. We count that as a miss. Any that it didn't find in the gap (7) count as at its edge. It gave no value for 3 more, which may be the harder ones. The tests of the method as it's run here weren't blind: the calculation, and our rules for which values count, were refined after results on those cases had been seen, though nothing was fitted to them."}, "values": {"host_band_gap_eV": 8.38, "stable_charges": [1, 0, -1], "transition_levels": [{"charges": "+1/0", "above_valence_band_eV": 4.05, "below_conduction_band_eV": 4.33}, {"charges": "0/-1", "above_valence_band_eV": 5.8, "below_conduction_band_eV": 2.57}], "capture_of_a_carrier": {"charge_before": 1, "captures": "electron", "zero_phonon_line_eV": 4.33, "relaxation_energy_eV": 1.4, "mean_phonon_energy_meV": 121, "huang_rhys_factor": 11.6, "classical_barrier_to_nonradiative_capture_eV": 1.53, "emission_peak_if_radiative_eV": 2.93, "emission_width_at_300_K_eV": 0.98}}}}, "agreement": "The functionals r²SCAN, HSE06 and DD-RSH-CAM agree that this defect can turn positive (a donor level) or negative (an acceptor level), and that it is stable at a charge of +1, 0 and −1. A level counts here however deep it is, and needn't dope the crystal. Of the levels that can be compared, (0/−1) differs most: r²SCAN, HSE06 and DD-RSH-CAM put it 94%, 87% and 69% of the way up their gaps, and differ by 25% of the gap. These results aren't independent: the hybrids start from r²SCAN's structures and spins, or from each other's, and try no other charge, and r²SCAN takes HSE06's band edges.", "formation_energy_from_the_elements_in_mid_gap": {"about": "The guest comes from its element at 0 K, and any atom that it replaces returns to its own, so no compound limits their chemical potentials. The Fermi level is in the middle of HSE06's gap, and each method has its own lowest charge there. The elements have r²SCAN's structures and magnetic orders in each method, but for weak moments and moves worth under 0.05 eV, and any change that r²SCAN found in a larger supercell is added in each. Unless it's noted otherwise, the r²SCAN and rev-vdW-DF2 values are VASP's, shifted by our DFT code's difference from it on single points in r²SCAN. The HSE06 value comes from the same code and supercells as its levels, with no dispersion forces. The rev-vdW-DF2 value comes from single points in VASP on r²SCAN's structures and spins, at each charge within 0.5 eV of the lowest in r²SCAN. HSE06's and rev-vdW-DF2's formation energies haven't been checked against measurements. HSE06's value rests on elemental V, and a hybrid is poorly suited to a metal with partly filled d bands.", "r²SCAN": {"program": "VASP, shifted towards our DFT code", "charge": 1, "energy_eV": -2.9}, "HSE06": {"program": "our DFT code", "charge": 1, "energy_eV": -2.73, "by_charge_with_fermi_level_at_valence_band_top_eV": {"+1": -5.53, "0": -2.23, "−1": 2.64}}, "rev-vdW-DF2": {"program": "VASP, shifted towards our DFT code", "charge": 1, "energy_eV": -3.01}, "agreement": {"on_the_sign": "they agree", "spread_eV": 0.28, "spread_as_percent_of_the_mean_size": 10}}, "explaining_quantities": {"about": "These are for the first supercell, and the charges that came out stable, except those whose energy is only an estimate. Each functional relaxes from the last one's structure, and stops once it's predicted to gain under 8 meV more (16 in r²SCAN, after its first step), so distances may be a few hundredths of an Å off its own minimum, or still the last one's. One k-point can split bonds that should be equal, by as much as 6% for a soft centre in a narrow gap, and so a splitting of that size doesn't show a real distortion. A guest's move off its site may be false too. Orbitals are Kohn–Sham ones at the supercell's one k-point, which misses the band edges, and count from that functional's own valence-band top with no correction for the cell's charge, so they aren't transition levels. The nearest atoms needn't all be bonded.", "host_band_edges_on_r²SCAN's_structure_with_the_mean_potentials_aligned": {"r²SCAN": {"valence_band_top_eV": 0.0, "conduction_band_bottom_eV": 4.24}, "HSE06": {"valence_band_top_eV": -0.88, "conduction_band_bottom_eV": 4.61}}, "host_static_permittivity_in_r²SCAN_principal_values": [5.9, 5.9, 6.0], "r²SCAN": {"moments_and_shares": "within VASP's atomic spheres", "nearest_atoms_of_the_replaced_atom_Å": {"O": [1.76, 1.76, 1.77, 1.77]}, "by_charge": {"+1": {"nearest_atoms_Å": {"O": [1.72, 1.72, 1.72, 1.72]}, "guest_off_its_site_Å": 0.0, "largest_move_of_a_host_atom_Å": 0.16, "the_cell's_moment_μB": 0, "highest_filled_orbital": {"eV": 0.01, "percent_on_the_guest": 0}, "lowest_empty_orbital": {"eV": 3.14, "percent_on_the_guest": 76}}, "0": {"nearest_atoms_Å": {"O": [1.78, 1.79, 1.79, 1.79]}, "guest_off_its_site_Å": 0.02, "largest_move_of_a_host_atom_Å": 0.05, "the_cell's_moment_μB": 1, "moment_on_the_guest_μB": 0.93, "highest_filled_orbital": {"eV": 3.13, "percent_on_the_guest": 78}, "lowest_empty_orbital": {"eV": 3.92, "percent_on_the_guest": 80}}, "-1": {"nearest_atoms_Å": {"O": [1.87, 1.87, 1.87, 1.87]}, "guest_off_its_site_Å": 0.06, "largest_move_of_a_host_atom_Å": 0.16, "the_cell's_moment_μB": 2, "moment_on_the_guest_μB": 1.77, "highest_filled_orbital": {"eV": 4.43, "percent_on_the_guest": 82}, "lowest_empty_orbital": {"eV": 4.68, "percent_on_the_guest": 3}}}}, "HSE06": {"moments_and_shares": "Hirshfeld's and Voronoi's, in our DFT code", "nearest_atoms_of_the_replaced_atom_Å": {"O": [1.74, 1.74, 1.74, 1.74]}, "by_charge": {"+1": {"nearest_atoms_Å": {"O": [1.69, 1.69, 1.69, 1.69]}, "guest_off_its_site_Å": 0.0, "largest_move_of_a_host_atom_Å": 0.15, "the_cell's_moment_μB": 0, "highest_filled_orbital": {"eV": -0.05, "percent_on_the_guest": 0}, "lowest_empty_orbital": {"eV": 4.71, "percent_on_the_guest": 67}}, "0": {"nearest_atoms_Å": {"O": [1.77, 1.77, 1.77, 1.77]}, "guest_off_its_site_Å": 0.02, "largest_move_of_a_host_atom_Å": 0.06, "the_cell's_moment_μB": 1, "moment_on_the_guest_μB": 0.89, "highest_filled_orbital": {"eV": 2.57, "percent_on_the_guest": 63}, "lowest_empty_orbital": {"eV": 5.62, "percent_on_the_guest": 71}}, "-1": {"nearest_atoms_Å": {"O": [1.87, 1.87, 1.87, 1.87]}, "guest_off_its_site_Å": 0.06, "largest_move_of_a_host_atom_Å": 0.19, "the_cell's_moment_μB": 2, "moment_on_the_guest_μB": 1.77, "highest_filled_orbital": {"eV": 3.8, "percent_on_the_guest": 70}, "lowest_empty_orbital": {"eV": 6.24, "percent_on_the_guest": 1}}}}, "DD-RSH-CAM": {"moments_and_shares": "Hirshfeld's and Voronoi's, in our DFT code", "nearest_atoms_of_the_replaced_atom_Å": {"O": [1.71, 1.71, 1.72, 1.72]}, "by_charge": {"+1": {"nearest_atoms_Å": {"O": [1.66, 1.66, 1.66, 1.66]}, "guest_off_its_site_Å": 0.01, "largest_move_of_a_host_atom_Å": 0.14, "the_cell's_moment_μB": 0, "highest_filled_orbital": {"eV": -0.07, "percent_on_the_guest": 0}, "lowest_empty_orbital": {"eV": 7.55, "percent_on_the_guest": 68}}, "0": {"nearest_atoms_Å": {"O": [1.75, 1.75, 1.75, 1.75]}, "guest_off_its_site_Å": 0.02, "largest_move_of_a_host_atom_Å": 0.06, "the_cell's_moment_μB": 1, "moment_on_the_guest_μB": 0.91, "highest_filled_orbital": {"eV": 1.56, "percent_on_the_guest": 46}, "lowest_empty_orbital": {"eV": 8.53, "percent_on_the_guest": 72}}, "-1": {"nearest_atoms_Å": {"O": [1.86, 1.86, 1.86, 1.86]}, "guest_off_its_site_Å": 0.07, "largest_move_of_a_host_atom_Å": 0.2, "the_cell's_moment_μB": 2, "moment_on_the_guest_μB": 1.8, "highest_filled_orbital": {"eV": 2.95, "percent_on_the_guest": 55}, "lowest_empty_orbital": {"eV": 9.09, "percent_on_the_guest": 0}}}}}, "structure": {"host": {"relaxed_in": "r²SCAN", "relaxed_by": "our DFT code", "cell": {"a": 4.988, "c": 5.674}, "sites": [["Ge", "3a", 0.4511, 0, "1/3"], ["O", "6c", 0.093, 0.6968, 0.4232]], "starting_structure": "a measured one from the Crystallography Open Database"}, "defect_in_r²SCAN": {"supercell_vectors_Å": [[-4.988, -8.639, 0.0], [-9.975, 0.0, 0.0], [0.0, 0.0, -11.349]], "the_16_nearest_atoms_from_the_guest_by_charge_Å": {"+1": [["O", -0.98, -1.29, 0.58], ["O", -0.98, 1.29, -0.57], ["O", 1.0, -0.48, -1.31], ["O", 1.01, 0.48, 1.31], ["Ge", -0.85, 2.45, -1.97], ["Ge", -0.85, -2.44, 1.98], ["Ge", 1.68, 2.04, 1.91], ["Ge", 1.68, -2.04, -1.91], ["O", -1.66, -1.69, -2.37], ["O", -1.66, 1.69, 2.37], ["O", 1.44, -3.04, -0.49], ["O", 1.44, 3.05, 0.49], ["O", 0.84, 2.6, -2.39], ["O", 0.84, -2.6, 2.39], ["O", -1.69, 1.69, -3.3], ["O", -1.69, -1.69, 3.31]], "0": [["O", 1.05, 0.39, 1.39], ["O", -1.05, -1.37, 0.47], ["O", 1.03, -0.38, -1.41], ["O", -1.03, 1.38, -0.47], ["Ge", -0.86, -2.4, 1.9], ["Ge", -0.85, 2.41, -1.91], ["Ge", 1.68, -1.94, -1.91], ["Ge", 1.69, 1.96, 1.89], ["O", -1.64, 1.69, 2.38], ["O", -1.65, -1.68, -2.39], ["O", 1.47, -2.99, -0.51], ["O", 1.47, 3.01, 0.49], ["O", 0.82, -2.61, 2.37], ["O", 0.83, 2.63, -2.39], ["O", -1.67, -1.7, 3.3], ["O", -1.66, 1.7, -3.31]], "-1": [["O", 1.07, 0.34, 1.49], ["O", 1.06, -0.33, -1.5], ["O", -1.11, -1.43, 0.5], ["O", -1.09, 1.44, -0.48], ["Ge", -0.82, -2.43, 1.89], ["Ge", 1.71, -1.88, -1.92], ["Ge", -0.82, 2.44, -1.88], ["Ge", 1.71, 1.9, 1.92], ["O", -1.6, -1.7, -2.38], ["O", -1.6, 1.71, 2.38], ["O", 1.5, -2.95, -0.51], ["O", 1.5, 2.96, 0.51], ["O", 0.86, -2.66, 2.39], ["O", 0.86, 2.68, -2.39], ["O", -1.6, 1.75, -3.33], ["O", -1.61, -1.74, 3.34]]}}}, "notes": {"on all the methods": ["Charges from +1 to −1 were calculated, in a supercell of 72 atoms whose images lie 10.0 Å apart. There, at one mean-value k-point, away from Γ, VASP relaxed 26 defect structures with PBEsol, and then, with r²SCAN, the best at each charge that the defect held. A relaxation stops, often at its first step in the second functional, once it is predicted to gain under 4 meV more in the first or 8 meV in the second (16 after its first step), and that gain is counted. One that runs out of steps may have up to 50 meV left. The size correction (after Kumagai and Oba) uses a static permittivity of 5.9 to 6.0 by axis. Of the structures in PBEsol, 12 began from random distortions, at charges of +1, 0 and −1. Where PBEsol left other forms near the best there, the lowest few were relaxed in r²SCAN too. That stage found no clearly lower state that is counted.", "Only the nearest neighbours are listed, so longer bonds may be left out.", "Every value leaves out spin–orbit coupling, which in r²SCAN hardly changes the host's gap.", "The host was relaxed with its symmetry kept. On a coarser k-mesh that both codes took, VASP's gap with the supercell's PAW files differs from our DFT code's in HSE06 by −0.032 eV (−0.6%), and in DD-RSH-CAM by −0.039 eV (−0.5%).", "DD-RSH-CAM's share of exact exchange comes from the electronic permittivity in r²SCAN, and wasn't made self-consistent. Fitted to the screening in the random-phase approximation on r²SCAN's bands, its inverse range is 1.37 Å⁻¹.", "The search can still miss a lower structure. In 91 settled defects of a random sample, twelve further random starting structures at each charge that they held lowered the least energy at some Fermi level by over 0.1 eV in 11, in r²SCAN's first supercell. The median of those falls was 0.4 eV (17% of the gap), and the largest 1.9 eV. Counting unstable charges too, 27 of 424 states fell by over 0.1 eV. This record's values include no such further random structures.", "To scale any error here, 0.1 eV is 1.8% of this crystal's gap in HSE06. The tests and other runs of ours that the methods' notes cite mostly used earlier builds of the programs."], "on r²SCAN": ["Aligned by the mean electrostatic potential, HSE06's valence-band top lies 0.88 eV below r²SCAN's, and its conduction-band bottom 0.37 eV above r²SCAN's, whose gap is 4.24 eV with the supercell's settings. Unless it is said below, a deep level stays put while those edges move, so its depth changes by that edge's shift.", "With r²SCAN, VASP also relaxed the states that are stable or nearly so in a larger supercell, of 162 atoms whose images lie 14.3 Å apart, and corrected them likewise. That changed their energies by +0.01 eV at +1, −0.01 eV at 0 and −0.04 eV at −1. The results include those changes, while the structures and the relaxation that follows a capture are the first cell's. Any other charge takes the change of the nearest one that was repeated. Counting from the valence-band top, the first cell alone gave (+1/0) at 3.68 eV; (0/−1) at 5.17 eV.", "At a charge of +1, it has 4 O at 1.72 Å, where Ge had 4 O at 1.75 Å. At a charge of 0, with one unpaired electron and 93% of the atoms' spin on one V, it has 4 O at 1.79 Å, where Ge had 4 O at 1.75 Å. At a charge of −1, with two unpaired electrons and 95% of the atoms' spin on one V, it has 4 O at 1.87 Å, where Ge had 4 O at 1.75 Å.", "At a charge of 0 the defect can capture a hole from the valence-band top, which frees 3.67 eV. The atoms then move, by 2.3 amu^½ Å in mass-weighted distance, and give 1.00 eV to phonons, so the emission peaks at 2.67 eV. Of that relaxation, 0.34 eV is the correction for the cell's size, mostly for the ions' polarisation beyond it. The motion and its forces are only those within the cell. By the forces that set off that motion, the phonons' mean energy is 93 meV, and so the Huang–Rhys factor is 11. That makes the band 0.72 eV wide at half its height in the cold, and 0.74 eV at 300 K. The two states' parabolas cross 1.8 eV up, which is the classical barrier to capture without light. Any error in HSE06's gap passes into these energies. Stiff modes rule the phonons' mean energy, so the Huang–Rhys factor is a lower bound. This isn't the light of a transition within V's own d or f shells, which wasn't calculated. The hole is taken from its band's edge, though by this method it first traps itself in this crystal, by 0.81 eV, which would lower the zero-phonon line by as much. In our tests of an earlier version of this method in GaN, emission peaks were 0.15 to 0.9 eV too low, or 4 to 26% of its gap.", "Where V has a partly filled d or f shell, its levels are less sure, since r²SCAN misplaces such a shell.", "O₂ is taken as no richer than at 1000 K and 1 bar, and all else is at 0 K. With the Fermi level less than 2.67 eV above the valence-band top its energy is below zero, so it would form until it had pushed the Fermi level back.", "The level (0/−1) lies inside r²SCAN's own conduction band, and would leave the gap if it moved with that edge to HSE06's. HSE06 often makes so wide a gap too narrow, by a few tenths of an eV or, in the widest, by over 2 eV, so levels may lie further from one edge or both than is given, and one just inside the true gap may be missed. The edges' error also passes into the formation energies of charged states, and of those with a shallow or localised carrier.", "The chemical potentials rest on energies at 0 K in r²SCAN, by our DFT code, of the elements, the host and any competing phases, each relaxed within its symmetry and searched for lower magnetic states in small cells. Those phases were picked from lists of known and predicted crystals by earlier calculations and learned potentials' estimates, so one may have been missed. Unmeasured cells that seem to be only the host with a little of the guest weren't counted.", "The formation energy depends only on the difference between the two chemical potentials, and other pairs may give the same.", "The potentials depend on a compound of which our lists have no measured structure. If it isn't really so stable, the defect would usually cost less."], "on HSE06": ["Our DFT code then relaxed the perfect cell and three of the defect's structures in HSE06, on the same lattice. The perfect cell's atoms moved by up to 0.06 Å, which gained 0.86 eV, and the defect's structures were given the same moves beforehand. The valence-band top and the gap of 5.58 eV are HSE06's by our DFT code for the crystal's own cell, whose atoms were relaxed likewise, but on a k-mesh and with its symmetry kept. That widened the gap by 0.10 eV.", "At each structure's end our DFT code searched for a lower electronic state, with the net spin free. The atoms were held in that search, so it can miss a state that is lower only once they have moved. For the states that count it found none more than 0.03 eV lower.", "With r²SCAN, VASP also relaxed the states that are stable or nearly so in a larger supercell, of 162 atoms whose images lie 14.3 Å apart, and corrected them likewise. That changed their energies by +0.01 eV at +1, −0.01 eV at 0 and −0.04 eV at −1. HSE06 wasn't run in that cell, and its energies at those charges are given the same changes. Any other charge takes the change of the nearest one that was repeated.", "As the Fermi level rises through the gap, the defect's charge goes from +1 to 0, then −1. (+1/0) lies 3.30 eV above the valence-band top and 2.29 eV below the conduction-band bottom. (0/−1) lies 4.86 eV above the valence-band top and 0.72 eV below the conduction-band bottom.", "Counting from the valence-band top, the study from r²SCAN's energies, in HSE06's gap of 5.49 eV on r²SCAN's structure, has (+1/0) at 3.67 eV; (0/−1) at 5.14 eV.", "At a charge of +1, it has 4 O at 1.69 Å, where Ge had 4 O at 1.72 Å. At a charge of 0, with one unpaired electron and 89% of the atoms' spin on one V, it has 4 O at 1.77 Å, where Ge had 4 O at 1.72 Å. At a charge of −1, with two unpaired electrons and 89% of the atoms' spin on one V, it has 4 O at 1.87 Å, where Ge had 4 O at 1.72 Å.", "The defect's own relaxation in HSE06 gained 0.01 eV at +1, 0.01 eV at 0 and 0.05 eV at −1.", "At a charge of 0 the defect can capture a hole from the valence-band top, which frees 3.30 eV. The atoms then move, by 2.3 amu^½ Å in mass-weighted distance, and give 1.16 eV to phonons, so the emission peaks at 2.14 eV. Of that relaxation, 0.36 eV is the correction for the cell's size, mostly for the ions' polarisation beyond it. The motion and its forces are only those within the cell. By the forces that set off that motion, the phonons' mean energy is 98 meV, and so the Huang–Rhys factor is 12. That makes the band 0.79 eV wide at half its height in the cold, and 0.81 eV at 300 K. The two states' parabolas cross 0.99 eV up, which is the classical barrier to capture without light. Any error in HSE06's gap passes into these energies. Stiff modes rule the phonons' mean energy, so the Huang–Rhys factor is a lower bound. This isn't the light of a transition within V's own d or f shells, which wasn't calculated. This hybrid's light, as it's calculated here, wasn't checked against measurement.", "Where V has a partly filled d or f shell, its levels are less sure, since its starting structures and spins come from semilocal functionals, and a hybrid too can misplace such a shell.", "HSE06 often makes so wide a gap too narrow, by a few tenths of an eV or, in the widest, by over 2 eV, so levels may lie further from one edge or both than is given, and one just inside the true gap may be missed."], "on DD-RSH-CAM": ["Our DFT code then relaxed the perfect cell and three of the defect's structures in DD-RSH-CAM, on the same lattice. The perfect cell's atoms moved by up to 0.12 Å, which gained 3.44 eV, and the defect's structures were given the same moves beforehand. The valence-band top and the gap of 8.38 eV are DD-RSH-CAM's by our DFT code for the crystal's own cell, whose atoms were relaxed likewise, but on a k-mesh and with its symmetry kept. That widened the gap by 0.43 eV. DD-RSH-CAM's share of exact exchange falls from 100% at short range to 34% at long range, which is the inverse of the crystal's electronic permittivity, and is half way between at 0.3 Å.", "At each structure's end our DFT code searched for a lower electronic state, with the net spin free. The atoms were held in that search, so it can miss a state that is lower only once they have moved. For the states that count it found none more than 0.03 eV lower.", "With r²SCAN, VASP also relaxed the states that are stable or nearly so in a larger supercell, of 162 atoms whose images lie 14.3 Å apart, and corrected them likewise. That changed their energies by +0.01 eV at +1, −0.01 eV at 0 and −0.04 eV at −1. DD-RSH-CAM wasn't run in that cell, and its energies at those charges are given the same changes. Any other charge takes the change of the nearest one that was repeated.", "As the Fermi level rises through the gap, the defect's charge goes from +1 to 0, then −1. (+1/0) lies 4.05 eV above the valence-band top and 4.33 eV below the conduction-band bottom. (0/−1) lies 5.80 eV above the valence-band top and 2.57 eV below the conduction-band bottom.", "Counting from the valence-band top, the study from r²SCAN's energies, in HSE06's gap of 5.5 eV, has (+1/0) at 3.67 eV; (0/−1) at 5.14 eV. That puts (+1/0) 1.81 eV and (0/−1) 0.35 eV below HSE06's conduction-band bottom.", "At a charge of +1, it has 4 O at 1.66 Å, where Ge had 4 O at 1.70 Å. At a charge of 0, with one unpaired electron and 91% of the atoms' spin on one V, it has 4 O at 1.75 Å, where Ge had 4 O at 1.70 Å. At a charge of −1, with two unpaired electrons and 90% of the atoms' spin on one V, it has 4 O at 1.86 Å, where Ge had 4 O at 1.70 Å.", "The defect's own relaxation in DD-RSH-CAM gained 0.03 eV at +1, 0.02 eV at 0 and 0.12 eV at −1.", "At a charge of +1 the defect can capture an electron from the conduction-band bottom, which frees 4.33 eV. The atoms then move, by 2.2 amu^½ Å in mass-weighted distance, and give 1.40 eV to phonons, so the emission peaks at 2.93 eV. Of that relaxation, 0.35 eV is the correction for the cell's size, mostly for the ions' polarisation beyond it. The motion and its forces are only those within the cell. By the forces that set off that motion, the phonons' mean energy is 121 meV, and so the Huang–Rhys factor is 12. That makes the band 0.97 eV wide at half its height in the cold, and 0.98 eV at 300 K. The two states' parabolas cross 1.5 eV up, which is the classical barrier to capture without light. Any error in DD-RSH-CAM's gap passes into these energies. Stiff modes rule the phonons' mean energy, so the Huang–Rhys factor is a lower bound. This isn't the light of a transition within V's own d or f shells, which wasn't calculated. This hybrid's light, as it's calculated here, wasn't checked against measurement.", "Where V has a partly filled d or f shell, its levels are less sure, since its starting structures and spins come from semilocal functionals, and a hybrid too can misplace such a shell.", "In our tests on oxides of Zn, Cd or main-group metals, DD-RSH-CAM's gap was usually wider than the measured one, in nine of them by 0.7 eV on average. So this gap may be too wide, and levels may lie nearer one edge or both than is given."]}, "run_times": ["HSE06 single point, with a search for lower states, in our DFT code, 2 runs (72 atoms): 126 to 205 s each on 8 vCPUs (AMD EPYC).", "HSE06 relaxation, with a search for lower states, in our DFT code, 4 runs (72 atoms): 194 to 1,013 s each on 8 vCPUs (AMD EPYC, Intel Xeon).", "HSE06 band edges of the host in our DFT code (9 atoms): 13 s on 16 vCPUs (AMD EPYC).", "HSE06 relaxation of the host's own cell in our DFT code (9 atoms): 27 s on 8 vCPUs (AMD EPYC).", "HSE06 band edges of the host in our DFT code (9 atoms): 71 s on 8 vCPUs (Intel Xeon).", "DD-RSH-CAM single point, with a search for lower states, in our DFT code, 2 runs (72 atoms): 363 to 2,780 s each on 8 vCPUs (AMD EPYC, Intel Xeon).", "DD-RSH-CAM relaxation, with a search for lower states, in our DFT code, 4 runs (72 atoms): 320 to 2,142 s each on 8 vCPUs (AMD EPYC, Intel Xeon).", "DD-RSH-CAM band edges of the host in our DFT code (9 atoms): 24 s on 16 vCPUs (AMD EPYC).", "DD-RSH-CAM relaxation of the host's own cell in our DFT code (9 atoms): 123 s on 8 vCPUs (Intel Xeon).", "DD-RSH-CAM band edges of the host in our DFT code (9 atoms): 52 s on 8 vCPUs (Intel Xeon).", "HSE06 single point of a reference in our DFT code, 2 runs (1 to 2 atoms): 20 to 21 s each on 8 vCPUs (AMD EPYC).", "r²SCAN single point, with a search for lower states, in our DFT code, 4 runs (72 atoms): 39 to 103 s each on 8 vCPUs (AMD EPYC, Intel Xeon).", "r²SCAN single point of a reference in our DFT code, 2 runs (1 to 2 atoms): 3 to 4 s each on 8 vCPUs (AMD EPYC).", "G₀W₀ of the host in our DFT code (9 atoms): 6 s on 16 vCPUs (AMD EPYC).", "G₀W₀ of a doped supercell in our DFT code (72 atoms): 49 s on 16 vCPUs (AMD EPYC)."]}